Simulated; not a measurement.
{"formula": "In5Ga2Sn2", "space_group": "C2/m", "property": "optical response and colour of a metal", "method": {"name": "r²SCAN", "program": "dft", "known_error": "In our tests on 21 metals, its reflectance near 633 nm missed the measured one by 4 percentage points in the median, but by 19 to 28 in copper, TiN and AuAl₂, and in an earlier test by 38 in VN."}, "notes": ["The spectrum is that of independent particles, without local fields or spin–orbit coupling. The free electrons' damping isn't calculated, but taken as 0.1 eV. The transitions between bands are smeared by 0.1 eV, and their lifetimes, which would smooth peaks and dips, are left out.", "A reflectance is a flat surface's at normal incidence, and the colour is that of its mirror reflection in daylight. They and ε are means over polarisations. The film is free-standing and has that mean ε, and the sunlight is AM1.5G. The sphere is far smaller than the wavelength, and a value for a range is a mean over photon energy.", "The lowest plasmon is taken as the first energy at which ε₁ rises through zero with an ε₂ under 2, or under 5 if that zero is sharp. The strongest peak of energy loss can lie far higher. Over 8 eV ε₁ often grazes zero, so the plasmon can be many eV wide, and another zero could have counted. Its energy hasn't been tested against measurement.", "The remaining notes are on the crystal's structure and ground state.", "r²SCAN puts grey tin, the reference for Sn, about 0.1 eV per atom too far below white tin, the metal (against the real difference in Mehl et al., arXiv:2010.07168). So a metal's formation energy can be about 0.1 eV too high for each Sn atom, as our fit to measured intermetallics also finds, with a wide scatter. That changes its energy above the hull only where elemental Sn is a competing phase."], "structure": {"cell": {"a": 13.598, "b": 4.523, "c": 7.7, "beta": 97.04}, "sites": [["In", "2a", 0, 0, 0], ["In", "4i", 0.148, 0, 0.5494], ["In", "4i", 0.3315, 0, 0.9207], ["Ga", "4i", 0.2468, 0, 0.2571], ["Sn", "4i", 0.466, 0, 0.291]], "relaxed_in": "r²SCAN", "starting_structure": "a calculated one from the Alexandria database"}, "values": {"unscreened_plasma_energy_of_free_electrons_eV": 5.65, "least_unscreened_plasma_energy_over_polarisations_eV": 5.02, "polarisation_of_plasmon_and_onset": "in the direction in which the crystal conducts best", "lowest_plasmon_eV": 12.06, "interband_onset_eV": null, "reflectance_percent": {"450 nm": 80, "550 nm": 80, "633 nm": 81, "650 nm": 81}, "permittivity_at_633_nm": {"ε1": -31, "ε2": 28}, "interband_ε2": {"0.5 eV": 163, "0.75 eV": 127, "1 eV": 89, "1.25 eV": 61, "1.5 eV": 46, "2 eV": 26, "3 eV": 9.9, "5 eV": 2.1}, "plasmonic_quality_−ε1/ε2_at_633_nm": 1.1, "colour_CIELAB": {"L*": 92, "a*": 0, "b*": 0, "C*": 0}, "sunlight_absorbed_by_an_opaque_piece_percent": 19, "daylight_through_a_10_nm_film_percent": 13, "width_of_hyperbolic_range_eV": 0.0, "absorption_of_a_small_sphere_in_water_um2_per_um3": {"400 to 700 nm": 6.7, "700 to 1350 nm": 1.7}, "mean_interband_ε2_from_800_to_2500_nm": 93}, "ground_state": {"method": "r²SCAN", "program": "dft", "energy_above_hull_meV_per_atom": 71, "magnetic_order": "none"}, "notes_on_the_results": {"notes": ["The free electrons' plasma energy is 5.65 eV (6.2 along b, 5.7 at 12° from c and 5.0 at 19° from a). The plasmon is given for light polarised in the direction in which the crystal conducts best. With the transitions between bands, the lowest plasmon lies at 12.06 eV, where that polarisation's ε₁ rises through zero and ε₂, with the free electrons' part, is 0.17.", "For light polarised in the direction in which the crystal conducts best, the ε₂ of the transitions between bands is already over 1 at 0.3 eV, the lowest energy that is looked at, so no onset is given. A clear window, in which it stays under 1 just above the plasmon, is looked for only where the plasmon lies under 5 eV.", "At 633 nm, depending on the polarisation, the reflectance runs from 79 to 83%, a contrast of 5 points by the unrounded values.", "The absorption of a small sphere of it in water has no strong, clear peak between 0.5 and 5 eV, but rises to 94 μm² per μm³ by 5 eV. The sphere's plasmon needs ε₁ near −3.5 and a small ε₂."]}, "run_times": {"this_property": ["r²SCAN single point with independent-particle optics (9 atoms, 288 k-points, 144-point k-mesh for the optics, 126 bands, k·p interpolation between the k-points): 51 s on 16 vCPUs (Intel Xeon)."]}}